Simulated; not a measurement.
{"formula": "SnP2O7", "space_group": "P2_1/c", "property": "lattice thermal conductivity", "of": {"temperature_K": 600}, "method": {"name": "the phonons' Boltzmann equation with three-phonon, four-phonon and isotope scattering, and wave-like tunnelling between branches, on forces from r²SCAN", "program": "The DFT code, phono3py 4.13 and FourPhonon 1.3, with our own scripts for the force constants", "known_error": "In our test of r²SCAN near 300 K on 7 crystals with such strongly damped phonons, it was typically a factor of 1.4 from the measured value, and mostly too low."}, "notes": ["The crystal is taken as perfectly ordered, and any mixing of its elements on one kind of site, as in a solid solution, would usually lower the conductivity, and greatly if their masses differ widely.", "The conductivity is a mean over directions, for the perfect lattice as it is at 0 K, whether or not that survives to this temperature.", "The force constants were fitted to the forces in 70 randomly displaced supercells, with Born charges found by perturbation theory with r²SCAN.", "The strongest bonds set the cubic forces' share, which says little of a loosely held atom.", "The carriers' medians are weighted by the heat that each mode carries, and that of the free path needn't be the product of the other two. These medians follow whichever modes still carry the heat, so more scattering can raise them.", "Branches are counted from the lowest at each wavevector.", "The phonons' mesh has 105 wavevectors, and a listed mode's share of the heat is that of all its equivalent wavevectors together. The modes nearest Γ also stand for the longer waves that the mesh misses, so their shares, and those of the lowest frequencies, depend on the mesh. The four-phonon rates are sampled at random, so the lifetime and share of a mode that is scattered mostly that way can be far off.", "Tunnelling between branches is in the conductivity, and is left out of the shares of the heat and of the medians.", "An element's sites are numbered in the order in which the structure lists them.", "Wavevectors q are in the reciprocal axes of the conventional cell.", "The values leave out spin–orbit coupling.", "The remaining notes are on the crystal's structure and ground state.", "The gap in r²SCAN is typically 20 to 30% too narrow, by our tests."], "caution": "Some of these results are doubtful; see the notes after them.", "structure": {"cell": {"a": 8.698, "b": 5.074, "c": 13.637, "beta": 114.6}, "sites": [["Sn", "4e", 0.2359, 0.2458, 0.4773], ["P", "4e", 0.1803, 0.742, 0.1196], ["P", "4e", 0.34, 0.7465, 0.3628], ["O", "4e", 0.011, 0.6676, 0.6149], ["O", "4e", 0.1747, 0.0452, 0.586], ["O", "4e", 0.2157, 0.57, 0.8808], ["O", "4e", 0.2538, 0.5848, 0.5598], ["O", "4e", 0.3082, 0.0418, 0.8776], ["O", "4e", 0.3135, 0.7288, 0.7409], ["O", "4e", 0.4797, 0.1645, 0.5752]], "relaxed_in": "r²SCAN", "starting_structure": "a calculated one from the Materials Project"}, "values": {"conductivity_W_per_m_K": 1.5, "conductivity_by_axis_W_per_m_K": {"a": 1.6, "b": 1.4, "c": 1.6}, "principal_conductivities_W_per_m_K": [1.4, 1.4, 1.6], "isotopically_pure_conductivity_W_per_m_K": 1.5, "conductivity_in_100_nm_grains_W_per_m_K": 1.4, "conductivity_by_axis_within_one_100_nm_grain_W_per_m_K": {"a": 1.5, "b": 1.4, "c": 1.5}, "frequency_below_which_heat_is_carried_in_100_nm_grains_cm-1": {"50%": 86, "90%": 487}, "percent_of_heat_by_the_lowest_three_branches_in_100_nm_grains": 43, "lattice_thermal_diffusivity_mm2_per_s": 0.59, "isochoric_heat_capacity_MJ_per_m3_K": 2.57, "heat_carriers": {"median_free_path_nm": 2.5, "median_speed_km_per_s": 2.6, "median_lifetime_ps": 1.1, "percent_of_heat_capacity_that_carries_half_the_heat": 1.8}, "frequency_below_which_heat_is_carried_cm-1": {"50%": 77, "90%": 478}, "percent_of_heat_by_frequency_cm-1": {"0 to 100": 59, "100 to 200": 19, "200 to 300": 7, "300 to 400": 4, "400 to 500": 4, "500 to 600": 2, "600 to 700": 1, "700 to 800": 0, "800 to 900": 0, "900 to 1000": 1, "over 1000": 4}, "percent_of_heat_by_branch": {"1": 12, "2": 25, "3": 10, "4": 3, "5": 2, "6": 3, "7 to 120": 45}, "modes_that_carry_the_most_heat": [{"branch": 2, "at": "q = (1/5, 0, 0)", "equivalent_wavevectors": 2, "frequency_cm-1": 27, "speed_km_per_s": 3.2, "lifetime_ps": 18, "percent_of_heat": 5.5}, {"branch": 2, "at": "q = (1/5, 1/7, −1/3)", "equivalent_wavevectors": 4, "frequency_cm-1": 42, "speed_km_per_s": 2.9, "lifetime_ps": 9.3, "percent_of_heat": 4.7}, {"branch": 2, "at": "q = (0, 1/7, 0)", "equivalent_wavevectors": 2, "frequency_cm-1": 36, "speed_km_per_s": 3.8, "lifetime_ps": 7.4, "percent_of_heat": 4.1}, {"branch": 2, "at": "q = (0, 1/7, 1/3)", "equivalent_wavevectors": 4, "frequency_cm-1": 43, "speed_km_per_s": 3.3, "lifetime_ps": 3.1, "percent_of_heat": 2.0}, {"branch": 1, "at": "q = (1/5, 1/7, 0)", "equivalent_wavevectors": 4, "frequency_cm-1": 40, "speed_km_per_s": 3.7, "lifetime_ps": 2.1, "percent_of_heat": 1.6}, {"branch": 3, "at": "q = (1/5, 0, 0)", "equivalent_wavevectors": 2, "frequency_cm-1": 40, "speed_km_per_s": 4.6, "lifetime_ps": 2.5, "percent_of_heat": 1.6}, {"branch": 1, "at": "q = (1/5, 0, 0)", "equivalent_wavevectors": 2, "frequency_cm-1": 24, "speed_km_per_s": 2.9, "lifetime_ps": 6.3, "percent_of_heat": 1.6}, {"branch": 3, "at": "q = (1/5, 0, −1/3)", "equivalent_wavevectors": 2, "frequency_cm-1": 44, "speed_km_per_s": 4.6, "lifetime_ps": 2.2, "percent_of_heat": 1.6}], "heat_capacity_weighted_anharmonic_linewidth_percent_of_frequency": 6.0, "that_linewidth_without_four_phonon_scattering_percent": 3.3, "cubic_forces_at_classical_thermal_displacements_percent_of_harmonic": 18, "four_phonon_percent_of_heat_carrying_phonons_scattering": 42, "tunnelling_percent_of_conductivity": 47}, "ground_state": {"method": "r²SCAN", "program": "dft", "energy_above_hull_meV_per_atom": 0, "magnetic_order": "none"}, "notes_on_the_results": {"notes": ["The direction of the lowest principal value lies 32° from the normal to a and b.", "The conductivity would be 59% higher without four-phonon scattering, and unchanged in the relaxation-time approximation.", "Our own correction for the longest sound waves, which phono3py's mesh samples poorly, gives 7% of the conductivity.", "The grains' walls are taken to scatter every phonon. The conductivity in grains includes 0.72 W/(m K) of tunnelling, which was calculated again with the walls' scattering added to the modes' widths. The values by axis within one grain include tunnelling.", "Tunnelling isn't calculated again for the mean values without four-phonon scattering and with one isotope of each element, but is held at 0.71 W/(m K).", "By the fitted force constants, the lowest optical mode at Γ is 55 cm⁻¹, moving the atoms mostly along a, with 49% of its kinetic energy on O (15% on O7), 34% on Sn and 17% on P; and the lowest mode of the waves that double the cell, at q = (0, 0, 1/2), is 32 cm⁻¹, with 48% of its kinetic energy on O, 34% on Sn and 18% on P. Under 40 cm⁻¹ the fit can be off by tens of cm⁻¹, and can hide a weak instability. A mode can be low because its atoms are heavy, so these shares needn't show which atom is held most loosely.", "At 600 K its phonons are strongly damped. Heat then also shifts their frequencies, which is left out, and can change the value by a third or more.", "A separate calculation of its harmonic spectrum, by frozen waves, found no imaginary mode at its own wavevectors."]}, "run_times": {"this_property": ["Drawing of randomly displaced supercells: 5 s on 4 vCPUs (Intel Xeon).", "r²SCAN single point, 74 runs: from 5 s (120 atoms, 2 k-points) to 62 s (200 atoms, 4 k-points) on 16 vCPUs, summing to 27 min.", "r²SCAN DFPT permittivity and Born charges with their ground state (40 atoms, 18 k-points, further k-points of its own for the field's response): 69 s on 16 vCPUs (Intel Xeon).", "phono3py and FourPhonon, phonon Boltzmann transport with three-phonon scattering and randomly sampled four-phonon processes, after a fit of force constants to given forces (40 atoms, 105 three-phonon q-points): 14 min on 16 vCPUs (AMD EPYC).", "Together these used 11 vCPU-hours."]}}